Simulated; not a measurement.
{"formula": "Mg(HF2)2", "space_group": "Fddd", "property": "electric field gradients and quadrupole couplings", "method": {"name": "r²SCAN", "program": "dft", "known_error": "In our tests on 74 crystals, 83 quadrupole couplings of various elements lay typically 10% from the measured ones, and within 25% four times in five, though small ones can be far off."}, "notes": ["The gradients are for atoms at rest. Vzz is the tensor's principal value of largest size. A coupling is the size of eQVzz/h, for the isotope's tabulated quadrupole moment Q (Stone, IAEA, INDC(NDS)-0833, 2021).", "Our tests had no ²H.", "The remaining notes are on the crystal's structure and ground state.", "The gap of a halide in r²SCAN is typically 25 to 35% too narrow, by our tests."], "caution": "Some of these results are doubtful; see the notes after them.", "values": {"sites": {"Mg": {"Vzz_1e21_V_per_m2": -0.98, "asymmetry": 0.95, "Vzz_axis": "along b", "isotope": "25Mg", "quadrupole_coupling_size_MHz": 4.71, "highest_NQR_line_MHz": 1.26}, "H": {"Vzz_1e21_V_per_m2": 0.83, "asymmetry": 0.01, "isotope": "2H", "quadrupole_coupling_size_MHz": 0.057, "highest_NQR_line_MHz": 0.043}, "F": {"Vzz_1e21_V_per_m2": 10.9, "asymmetry": 0.61}}}, "structure": {"origin_choice": 2, "cell": {"a": 5.366, "b": 9.01, "c": 9.561}, "sites": [["Mg", "8a", 0.125, 0.125, 0.125], ["H", "16g", 0.125, 0.125, 0.5055], ["F", "32h", 0.0393, 0.2953, 0.9908]], "relaxed_in": "r²SCAN", "starting_structure": "a calculated one, made by putting other elements into a structure from the Materials Project or the Crystallography Open Database and relaxing it with the learned potential PET-OMat"}, "ground_state": {"method": "r²SCAN", "program": "dft", "energy_above_hull_meV_per_atom": 44, "magnetic_order": "none"}, "notes_on_the_results": {"notes": ["Where the asymmetry is near 1, Vzz's sign and axis say little."]}, "run_times": {"this_property": ["r²SCAN single point with electric field gradients (14 atoms, 7×7×7 k-mesh): 10 s on 4 vCPUs (AMD EPYC)."]}}